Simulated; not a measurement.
{"formula": "Sc3Sn", "space_group": "P6_3/mmc", "property": "Bader charges", "method": {"name": "r²SCAN, with Bader's analysis of the density", "program": "our DFT code", "known_error": "In our tests on over 100 crystals, our DFT code's and VASP's mean charges of an element differed by 0.01 e in the median, and by about 0.3 e at most, in perchlorates, where our DFT code's match a calculation with all the electrons."}, "notes": ["A Bader charge is not an oxidation state: in a salt it's usually smaller, and in an alloy it also counts how the atoms share the space.", "Our own script averages the atoms' charges, and gives any maximum of the density on a bond between two like atoms of a non-metal or metalloid to those atoms.", "Electrons between the atoms, as in an electride, count as an atom's unless the density has a maximum there.", "The values leave out spin–orbit coupling.", "The remaining notes are on the crystal's structure and ground state.", "r²SCAN can give a metal moments that are too large, or that the real one lacks, and can choose the wrong order."], "caution": "The crystal's structure or ground state is in some doubt; see the notes after the results.", "structure": {"cell": {"a": 6.364, "c": 5.197}, "sites": [["Sc", "6h", 0.8309, 0.6618, 0.25], ["Sn", "2c", "1/3", "2/3", 0.25]], "relaxed_in": "r²SCAN", "starting_structure": "a calculated one from the Materials Project"}, "values": {"mean_charges_e": {"Sc": 0.82, "Sn": -2.47}, "mean_basin_volumes_Å3": {"Sc": 17.0, "Sn": 40.2}}, "ground_state": {"method": "r²SCAN", "program": "our DFT code", "energy_above_hull_meV_per_atom": 0, "magnetic_order": "ferromagnetic"}, "notes_on_the_results": {"notes": ["The remaining notes are on the crystal's structure and ground state.", "Learned potentials relaxed some other structures of this formula and put them higher, and DFT didn't calculate them, so one may still be lower."]}, "run_times": {"this_property": ["Our DFT code, r²SCAN single point with Bader charges (8 atoms, 640 k-points, spin-polarised): 62 s on 4 vCPUs (AMD EPYC)."]}}